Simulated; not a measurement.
{"formula": "Cs2HgCl4", "space_group": "Pnma", "property": "the elastic constants, and the bulk, shear and Young's moduli", "method": {"name": "small strains, starting from the crystal as relaxed in LAK", "program": "VASP 6.6.1", "run_in": "LAK", "as_run": ["VASP strained the relaxed crystal, in LAK."], "in_general": "The cell is strained slightly along each independent direction, its atoms are relaxed, and the elastic constants are read from the stresses, in the ground state's own method and magnetic order. The moduli are Hill's means for a dense polycrystal at 0 K. They say how a perfect crystal gives at first, and nothing of when it yields or breaks. Our DFT code, VASP or ABINIT gives the forces and stresses, and our own scripts fit the constants to them. Outside our DFT code they also relax the atoms, and they correct VASP's stress for its cutoff."}, "notes": ["VASP strained the relaxed crystal, in LAK."], "caution": "Some of these results are doubtful; see the notes after them.", "structure": {"cell": {"a": 9.964, "b": 7.511, "c": 13.394}, "sites": [["Cs", "4c", 0.0189, 0.25, 0.1743], ["Cs", "4c", 0.3836, 0.25, 0.9192], ["Hg", "4c", 0.2881, 0.25, 0.5774], ["Cl", "4c", 0.0374, 0.25, 0.9062], ["Cl", "4c", 0.18, 0.25, 0.4029], ["Cl", "8d", 0.172, 0.518, 0.6533]], "relaxed_in": "LAK", "starting_structure": "a calculated one from the Materials Project"}, "values": {"bulk_modulus_in_GPa": null, "shear_modulus_in_GPa": null, "Young's_modulus_in_GPa": null}, "notes_on_the_results": {"notes": ["Stiffness: no reliable result. Two cells with opposite strains lie on average 0.06 meV per atom lower than they would if their stress were linear in the strain, so the stresses give no reliable elastic constants. That happens where the atoms are about to shift off their places, and any strain of that kind tips them.", "A linear fit to the stresses all the same gives, in GPa, C₁₁ = 40.9, C₁₂ = 10.9, C₁₃ = 9.1, C₂₂ = 22.2, C₂₃ = 9.0, C₃₃ = 13.0, C₄₄ = 1.5, C₅₅ = 4.3, C₆₆ = 1.4 (atoms relaxed under strains of about 1%, x along a and y in the plane of a and b). Hill's mean of those gives a bulk modulus of 13.4 GPa and a shear modulus of 3.6 GPa. These numbers may be far off, and don't count as results."]}, "run_times": {"this_calculation": ["The learned potential PET-OMat, finite-difference Hessian to precondition DFT's relaxation, 7 runs (28 atoms): 11 to 18 s each on 4 vCPUs (AMD EPYC), summing to 1.8 min.", "VASP, LAK relaxation in a fixed cell for the elastic constants (28 atoms, 24 k-points, 16 steps): 67 min on 32 vCPUs (Intel Xeon).", "VASP, LAK relaxation in a fixed cell for the elastic constants, 6 runs (28 atoms, 24 k-points): from 21 min (5 steps) to 83 min (10 steps) on 16 vCPUs (AMD EPYC), summing to 6.3 h.", "Together these used 136 vCPU-hours."]}}